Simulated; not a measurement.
{"formula": "PaCl5", "space_group": "C2/c", "property": "surface energy and band edges", "of": {"face": "(0 0 1)", "termination": "Cl, with Cl at 0.76 Å and PaCl at 1.51 Å beneath it as cut"}, "method": {"name": "r²SCAN+rVV10 on a slab, with HSE06 for the band edges that are marked so", "program": "dft", "known_error": "In our tests on ten faces, ionisation energies were on average 0.4 eV off in HSE06 and 0.8 in r²SCAN, and up to 1.1 and 1.7 too low (MgO), and seven faces' affinities 0.3 and 0.4 eV off on average, and up to 0.9 and 1.2; the surface energy is untested."}, "notes": ["The band edges are the crystal's own, and leave out the face's states in the gap.", "Layers, chains or molecules can stay where the learned potential left them, with forces under the limit, so the outer atoms' moves are unsure.", "The cut breaks 4.5 Pa–Cl (2.73 Å) bonds per nm², for the two new faces together.", "The slab is bare and stoichiometric. A learned potential (PET-OMat) chose its cut and starting positions, from which r²SCAN+rVV10 relaxed it, with its middle held. A reconstruction may have been missed.", "The remaining notes are on the crystal's structure and ground state.", "Few compounds of Pa have been made, so a missing competing phase is likelier than usual.", "Where empty 5f levels set the gap, that in r²SCAN+rVV10 can be far narrower than a hybrid functional's, and we haven't tested it against measurement.", "With spin–orbit coupling a gap in r²SCAN+rVV10 is usually too narrow, so it needn't be nearer the real one than the gap without."], "caution": "Some of these results are doubtful; see the notes after them.", "values": {"surface_energy_J_per_m2": 0.17, "ionisation_energy_eV": 8.74, "electron_affinity_eV": 6.1, "ionisation_energy_hse06_eV": 9.31, "electron_affinity_hse06_eV": 5.47, "gap_at_face_eV": 2.48, "filled_surface_states_above_valence_top_eV": 0.17, "tensile_surface_stress_averaged_over_directions_N_per_m": 0.0, "outer_atoms_move_out_from_slab_middle_A": {"Cl": 0.49}}, "structure": {"cell": {"a": 7.883, "b": 11.307, "c": 8.41, "beta": 106.9}, "sites": [["Pa", "4e", 0, 0.0727, 0.25], ["Cl", "4e", 0, 0.2939, 0.25], ["Cl", "8f", 0.0097, 0.131, 0.9374], ["Cl", "8f", 0.1717, 0.4326, 0.6573]], "relaxed_in": "r²SCAN+rVV10", "starting_structure": "a measured one from the Crystallography Open Database", "slab": {"atoms": 36, "thickness_A": 24.1, "surface_cell": {"a": 6.89, "b": 6.89, "gamma": 110.2}}}, "ground_state": {"method": "r²SCAN+rVV10", "program": "dft", "energy_above_hull_meV_per_atom": 0, "magnetic_order": "none"}, "notes_on_the_results": {"notes": ["Relaxing moves Cl atoms by up to 1.1 Å, so the values are of a face that has rearranged, and may no longer end as it was cut.", "The values leave out spin–orbit coupling, which takes the crystal's gap from 2.65 to 2.40 eV, and can move both band edges."]}, "run_times": {"this_property": ["The learned potential PET-OMat, first guess at the structure, which DFT may not use (12 atoms): 16 s on 4 vCPUs (Intel Xeon).", "The learned potential PET-OMat, screening and relaxations of candidate slabs, 3 runs (at most 128 atoms): from 40 s (1 face) to 3.7 min (13 faces) on 16 vCPUs (Intel Xeon), summing to 5.1 min.", "r²SCAN+rVV10 relaxation in a fixed cell, 6 runs (cell with vacuum): from 22 s (24 atoms, 6 k-points, 6 steps) to 51 s (36 atoms, 6 k-points, 5 steps) on 16 vCPUs (Intel Xeon), summing to 3.5 min.", "r²SCAN+rVV10 single point, 6 runs (9 k-points, cell with vacuum): from 13 s (24 atoms) to 29 s (36 atoms) on 16 vCPUs (Intel Xeon), summing to 2.2 min.", "r²SCAN+rVV10 single point, 6 runs: from 12 s (12 atoms, 3×3×3 k-mesh) to 29 s (24 atoms, 4 k-points, cell with vacuum) on 4 vCPUs (Intel Xeon), summing to 2.1 min.", "r²SCAN+rVV10 single point with band energies, 3 runs (36 atoms, 9 k-points, bands at 20 k-points, cell with vacuum): 52 to 77 s each on 16 vCPUs (Intel Xeon), summing to 3.1 min.", "r²SCAN+rVV10 single point with band energies, 2 runs (12 atoms, bands at 1 k-point): 10 s (3×3×3 k-mesh) and 11 s (24 k-points) on 4 vCPUs (Intel Xeon).", "HSE06 single point with band energies (12 atoms, 24 k-points, bands at 3 k-points): 88 s on 16 vCPUs (Intel Xeon).", "HSE06 single point, 3 runs (24 atoms, 4 k-points, cell with vacuum): 8.2 to 18 min each on 16 vCPUs (Intel Xeon), summing to 35 min.", "Together these used 14 vCPU-hours.", "These runs were for 3 cuts of its faces together."]}}